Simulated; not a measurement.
{"formula": "C6H16AuBF4N4", "space_group": "C2/c", "property": "refractive index and optical absorption", "method": {"name": "r²SCAN+rVV10 by independent particles, moved to HSE06's gap, without excitons, local fields, phonons or spin–orbit coupling", "program": "dft", "known_error": "In our tests on three crystals of molecules or rare-gas atoms the refractive index was 6 to 9% too high, partly because their relaxed cells are denser than the measured ones."}, "notes": ["Local fields, which are strong in a molecule or a molecular ion, would lower the index most along its bonds, and can halve the birefringence. If p, d or f levels of Au form a band edge, spin–orbit coupling mixes them, which can shrink the spread between polarisations.", "The onsets rest on HSE06's gap, which is too narrow in such crystals, and leave out excitons, which lower a real edge and so take back much of that error, or reverse it. In our two tests, that gap lay 0.3 and 0.4 eV above the measured edge of absorption.", "Coordinates of k are in the reciprocal axes of the conventional cell.", "The remaining notes are on the crystal's structure and ground state.", "In a crystal of molecules, the gap in r²SCAN+rVV10 was typically 35 to 45% narrower than by G₀W₀ in our tests.", "With spin–orbit coupling a gap in r²SCAN+rVV10 is usually too narrow, so it needn't be nearer the real one than the gap without."], "caution": "Some of these results are doubtful; see the notes after them.", "values": {"refractive_index_at_long_wavelengths": 1.7, "electronic_permittivity": 2.89, "refractive_index_at_589_nm": 1.78, "refractive_index_at_589_nm_by_polarisation": {"along a": 1.71, "along b": 1.74, "perpendicular to the ab plane": 1.88}, "birefringence_at_long_wavelengths": 0.04, "birefringence_at_589_nm": 0.177, "abbe_number": 6.2, "onset_of_direct_absorption_at_1_per_μm_eV": 2.87, "onset_above_band_gap_eV": 0.0, "onset_of_direct_absorption_at_10_per_μm_eV": 2.87, "direct_absorption_at_589_nm_per_μm": 0, "efficiency_of_an_ideal_solar_cell_0.5_μm_thick_by_direct_absorption_percent": 6.1}, "structure": {"cell": {"a": 11.79, "b": 14.308, "c": 6.654, "beta": 94.48}, "sites": [["N", "8f", 0.221, 0.0701, 0.1803], ["N", "8f", 0.2303, 0.9117, 0.1905], ["H", "8f", 0.0966, 0.1625, 0.0511], ["H", "8f", 0.0997, 0.4479, 0.2232], ["H", "8f", 0.12, 0.3385, 0.3437], ["H", "8f", 0.122, 0.1704, 0.3176], ["H", "8f", 0.134, 0.4418, 0.4877], ["H", "8f", 0.188, 0.1494, 0.6974], ["H", "8f", 0.1962, 0.4268, 0.8513], ["H", "8f", 0.2245, 0.2139, 0.1591], ["Au", "4e", 0, 0.9856, 0.25], ["B", "4e", 0, 0.6949, 0.25], ["C", "8f", 0.1495, 0.4103, 0.3427], ["C", "8f", 0.162, 0.1592, 0.1769], ["C", "8f", 0.1682, 0.011, 0.7006], ["F", "8f", 0.0571, 0.3617, 0.8974], ["F", "8f", 0.0792, 0.2489, 0.6596]], "relaxed_in": "r²SCAN+rVV10", "starting_structure": "a measured one from the Crystallography Open Database"}, "ground_state": {"method": "r²SCAN+rVV10", "program": "dft", "energy_above_hull_meV_per_atom": 152, "magnetic_order": "none"}, "notes_on_the_results": {"notes": ["Every transition is moved up by 0.62 eV, which makes the least direct gap 2.87 eV, as in HSE06. That is also its band gap.", "The transition across r²SCAN+rVV10's least direct gap, at the zone-boundary point k = (0.5, 0.5, 0), is allowed: its Kane energy 2|p|²/m is 2.52 eV, as a mean over polarisations.", "Some polarisation reaches 1 per μm at 2.87 eV, and at 4.23 eV all of them do, a spread of 1.37 eV. The first polarisation lies perpendicular to the ab plane and the last at 36° from a, 55° apart.", "Up to 10 eV, the mean ε₂, smoothed by 0.1 eV, has 5 peaks, of which the lowest in energy and the most prominent are 0.34 at 4.4 eV, 0.88 at 5.5 eV, 2.9 at 7.0 eV and 2.2 at 9.5 eV.", "Sunlight (AM1.5G) offers 2.6 mA/cm² above the band gap of 2.87 eV, of which a film 500 nm thick on a mirror, with no reflection at its front, absorbs 2.6. With only the radiative loss of a perfect absorber with that gap, a film's efficiency would be 6.1%.", "Spin–orbit coupling, which is left out, narrows the least direct gap by 0.14 eV, and may move the onsets by as much. The Abbe number would be lower, with the edge so near to blue light.", "The remaining notes are on the crystal's structure and ground state.", "Its volume ends 6% smaller than in the measured structure from which it began. The calculation leaves out thermal and zero-point expansion."]}, "run_times": {"this_property": ["HSE06 single point with band energies (64 atoms, 16 k-points, bands at 2 k-points): 42 s on 32 vCPUs (Intel Xeon).", "r²SCAN+rVV10 single point with independent-particle optics (64 atoms, 30 k-points, 15-point k-mesh for the optics, 254 bands, k·p interpolation between the k-points): 28 s on 16 vCPUs (AMD EPYC).", "r²SCAN+rVV10 single point with independent-particle optics (64 atoms, 30 k-points, 1 k-point for the optics, 81 empty bands): 45 s on 16 vCPUs (Intel Xeon).", "Together these used 42 vCPU-minutes."]}}